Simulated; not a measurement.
{"formula": "Ag3(AsF6)F6", "space_group": "P-1", "property": "Bader charges", "method": {"name": "r²SCAN, with Bader's analysis of the density", "program": "our DFT code", "known_error": "In our tests on over 100 crystals, our DFT code's and VASP's mean charges of an element differed by 0.01 e in the median, and by about 0.3 e at most, in perchlorates, where our DFT code's match a calculation with all the electrons."}, "notes": ["Sites are numbered by element in the order of the structure's list, and are given only where an element's atoms differ by 0.05 e or more.", "A Bader charge is not an oxidation state: in a salt it's usually smaller, and in an alloy it also counts how the atoms share the space.", "Our own script averages the atoms' charges, and gives any maximum of the density on a bond between two like atoms of a non-metal or metalloid to those atoms.", "The remaining notes are on the crystal's structure and ground state.", "r²SCAN can choose the wrong magnetic order, or give one to a crystal that really has none."], "caution": "The crystal's structure or ground state is in some doubt; see the notes after the results.", "values": {"mean_charges_e": {"Ag": 1.41, "As": 3.26, "F": -0.63}, "charges_of_unlike_sites_e": {"Ag1": 1.44, "Ag2": 1.29, "Ag3": 1.52, "F1": -0.58, "F2": -0.55, "F3": -0.69, "F4": -0.68, "F5": -0.57, "F6": -0.68}, "mean_basin_volumes_Å3": {"Ag": 14.9, "As": 5.0, "F": 14.6}}, "structure": {"cell": {"a": 5.146, "b": 5.739, "c": 7.791, "alpha": 80.22, "beta": 84.95, "gamma": 86.46}, "sites": [["Ag", "1a", 0, 0, 0], ["Ag", "1b", 0, 0, 0.5], ["Ag", "1e", 0.5, 0.5, 0], ["As", "1h", 0.5, 0.5, 0.5], ["F", "2i", 0.1131, 0.9951, 0.7447], ["F", "2i", 0.169, 0.6541, 0.0746], ["F", "2i", 0.2568, 0.3619, 0.4177], ["F", "2i", 0.3044, 0.5094, 0.6903], ["F", "2i", 0.3517, 0.1951, 0.0625], ["F", "2i", 0.3663, 0.7788, 0.4095]], "relaxed_in": "r²SCAN", "starting_structure": "a calculated one from the Alexandria database"}, "ground_state": {"method": "r²SCAN", "program": "our DFT code", "energy_above_hull_meV_per_atom": 0, "magnetic_order": "ferrimagnetic"}, "notes_on_the_results": {"notes": ["The remaining notes are on the crystal's structure and ground state.", "Its opposed Ag moments are equal, as in an antiferromagnet, and it counts as ferrimagnetic only because no symmetry relates their sites.", "Without a U, the gap in r²SCAN of a compound with moments on an open d shell can be several times too narrow."]}, "run_times": {"this_property": ["Our DFT code, r²SCAN single point with Bader charges (16 atoms, 192 k-points, spin-polarised): 70 s on 16 vCPUs (AMD EPYC)."]}}